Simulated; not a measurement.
{"formula": "CuTe2", "space_group": "Pa-3", "property": "orbital make-up of the electronic states", "method": {"name": "r²SCAN, with Löwdin's projections of the states", "program": "our DFT code", "known_error": "In our tests on 61 crystals, our DFT code and VASP agreed within 0.05 eV on a centre and 1 point on a share nine times in ten, but another choice of orbitals often changes a share by 10 to 60% of itself, and typically moves a centre by 0.1 eV, or by 0.3 for an early metal's d and 0.7 for a metal's p."}, "notes": ["Our DFT code projects the states on free atoms' orbitals, made orthogonal by Löwdin's method, and our own script averages over energy, so counts and shares are approximate.", "A shell's centre is the mean energy of the middle 80% of its filled states, over all its element's atoms, and its marks are the means around their 10% and 90% points. Its count includes its share of the bonds, so a formally empty shell has one too.", "Energies are from the Fermi level, and states are counted down to −12 eV, or −17 for Te 5s and Te 5p. A shell may have gaps between its marks, so its centre is a mean and needn't be a level. Weight in a distant band can pull a mark far out, and the centre too.", "Densities of states are of both spins, and are converged to about 5%, except beside narrow peaks and in dips. Those at the Fermi level are averaged over about 0.1 eV, so beside a steep edge they take in its tail.", "The rest of the states lies in shells that aren't named, such as most elements' outer s, or in no orbital, as between the atoms. Most metals' empty p shells aren't projected on, so their neighbours' counts and shares take in part of that weight.", "These states are calculated without spin–orbit coupling, which would split Te 5p.", "The remaining notes are on the crystal's structure and ground state.", "A real form can lie above another if it is made at high pressure or temperature. DFT can also misrank two forms, as r²SCAN puts rutile above anatase, and hcp Co above bcc."], "caution": "The crystal's structure or ground state is in some doubt; see the notes after the results.", "values": {"filled_shells": {"Cu 3d": {"electrons_per_atom": 9.7, "centre_eV": -2.88, "lower_mark_eV": -3.8, "upper_mark_eV": -1.8}, "Te 5s": {"electrons_per_atom": 1.9, "centre_eV": -11.59, "lower_mark_eV": -13.2, "upper_mark_eV": -7.1}, "Te 5p": {"electrons_per_atom": 4.3, "centre_eV": -3.33, "lower_mark_eV": -6.0, "upper_mark_eV": -0.6}}, "states_at_the_fermi_level_per_eV_per_atom": 0.6, "mean_states_per_eV_per_atom_in_ranges_from_the_fermi_level": {"−1.5 to 0 eV": 0.6, "−0.3 to 0 eV": 0.8, "0 to 0.3 eV": 0.55, "0 to 1.5 eV": 0.35}, "shares_at_the_fermi_level_percent": {"Te 5p": 73, "Cu 3d": 21, "Te 5s": 1, "the rest": 4}, "states_at_the_fermi_level_per_eV_per_atom_of_its_element": {"Cu 3d": 0.38, "Te 5s": 0.012, "Te 5p": 0.66}}, "structure": {"cell": {"a": 6.638}, "sites": [["Cu", "4a", 0, 0, 0], ["Te", "8c", 0.3792, 0.3792, 0.3792]], "relaxed_in": "r²SCAN", "starting_structure": "a calculated one from the Materials Project"}, "ground_state": {"method": "r²SCAN", "program": "our DFT code", "energy_above_hull_meV_per_atom": 56, "magnetic_order": "none"}, "notes_on_the_results": {"notes": ["Within 1.5 eV of the Fermi level the density of states, per eV and atom and averaged over about 0.1 eV, is highest (0.92) at the upper end of that range. Within 1.5 eV of the Fermi level it is lowest (0.081) at +1.00 eV.", "The remaining notes are on the crystal's structure and ground state.", "Another structure of this formula, one built by analogy with a form of AuTe₂, in space group P2/c, lies 20 meV per atom below the crystal."]}, "run_times": {"this_property": ["Our DFT code, r²SCAN single point with density of states (12 atoms, 6×6×6 k-mesh, 10×10×10 k-mesh for the density of states): 19 s on 16 vCPUs (AMD EPYC)."]}}